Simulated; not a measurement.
{"series": "Wet etching by water, with 3 further water molecules: MF₂(H₂O)–NHM(OH)₂(H₂O)", "what_changes": "the element M", "about": "These values are gathered from the members' own records, and the series may have further members that aren't given here. A pair of members is compared in the methods that have both. The methods disagree on it if two put it in opposite orders, each by more than any stated margin, and it's otherwise too close to tell if one is within that margin. Signs are counted likewise. A percentage is null where the mean size is within the margin. Agreement between methods doesn't show that they're right.", "quantities": [{"quantity": "the free-energy barrier at 25 °C, in kJ/mol, as the largest rise from the separate reactants, their complex or an intermediate", "methods_and_checks": ["Each cluster is a free molecule, whose name gives the bond that breaks after a dash, or as atoms 1 and 2 of its SMILES, and one step's rate isn't a film's etch rate. The functionals' values are def2-TZVPD single points by PySCF 2.15.1, in SMD water unless another continuum is named, on B3LYP-D4's structures, which a learned potential proposed, and with B3LYP-D4's vibrations. Any CCSD(T) is Psi4 1.11's DLPNO, with MP2's correction to the basis limit and ωB97M-V's solvation. The separate reactants are the cluster alone, and the etchant with its waters, each at 1 mol/L but for water, which is pure. Every method's barrier is along the path whose top is the lowest found by ωB97M-V, though it may start from a minimum beside that path, and every method's highest free energy is on that same path, which needn't be the lowest by the other methods. These calculations missed their check against measurements. ωB97M-V's barriers are 13 kJ/mol (17%) off on average for molecules in water, and order 49 of 53 clearly different pairs rightly, but its differences are about as far off as the measured ones are large. Against films' etch rates it's 27 kJ/mol (30%) off for Si, Ge and their compounds, and 44 (54%) too low for metals' oxides. It orders only 24 of 35 clear pairs of films rightly, and wrongly makes nitride faster than silica in dilute HF, and Ge slower than Si in H₂O₂.", "A metal starts with at most four neighbours here, fewer than it has in many solids, and so may react far more easily than its film. Its levels include its uptake of water, which is taken to be fast, so they aren't like for like with a nonmetal's. It can take up only the case's own few waters, which it shares with any second metal, so it may still have too few."], "members": [{"member": "AlF₂(H₂O)–NHAl(OH)₂(H₂O)", "note": "Hydrolysis. The cluster's form has NH₂(Al)(Al) and OH(Al) in place of the named form's NH(Al)(Al) and OH₂(Al), since none was found that is clearly lower by ωB97M-V.", "ωB97M-V": 62.0, "PBE0-D3(BJ)": 48.9, "r²SCAN-D4": 56.9, "LC-ωPBE-D3(BJ)": 62.1, "ωB97M-V in C-PCM": 54.7}, {"member": "GaF₂(H₂O)–NHGa(OH)₂(H₂O)", "note": "Hydrolysis. The cluster's form has NH₂(Ga)(Ga) and OH(Ga) in place of the named form's NH(Ga)(Ga) and OH₂(Ga), since none was found that is clearly lower by ωB97M-V.", "ωB97M-V": 56.6, "PBE0-D3(BJ)": 54.7, "r²SCAN-D4": 58.9, "LC-ωPBE-D3(BJ)": 57.2, "ωB97M-V in C-PCM": 40.9}, {"member": "InF₂(H₂O)–NHIn(OH)₂(H₂O)", "note": "Hydrolysis. The cluster's form has NH₂(In)(In) and OH(In) in place of the named form's NH(In)(In) and OH₂(In), since none was found that is clearly lower by ωB97M-V.", "ωB97M-V": 68.7, "PBE0-D3(BJ)": 62.5, "r²SCAN-D4": 62.9, "LC-ωPBE-D3(BJ)": 69.6, "ωB97M-V in C-PCM": 70.6}, {"member": "ScF₂(H₂O)–NHSc(OH)₂(H₂O)", "note": "Hydrolysis. The cluster's form has NH₂(Sc)(Sc) and OH(Sc) in place of the named form's NH(Sc)(Sc) and OH₂(Sc), since none was found that is clearly lower by ωB97M-V.", "ωB97M-V": 45.1, "PBE0-D3(BJ)": 46.8, "r²SCAN-D4": 41.5, "LC-ωPBE-D3(BJ)": 45.6, "ωB97M-V in C-PCM": 41.0}], "agreement": {"margin": 4.0, "all methods": {"on_each_member's_sign": {"agree": 4, "disagree": 0}, "on_each_pair's_order": {"agree": 2, "disagree": 1, "too_close_to_tell": 3}}, "PBE0-D3(BJ) against ωB97M-V": {"on_each_member's_sign": {"agree": 4, "disagree": 0}, "on_each_pair's_order": {"agree": 4, "disagree": 1, "too_close_to_tell": 1}, "mean_difference": -4.88, "mean_absolute_difference_as_percent_of_the_mean_size": 9.9, "mean_absolute_difference_in_changes_between_members_as_percent_of_their_mean_size": 63.9}, "r²SCAN-D4 against ωB97M-V": {"on_each_member's_sign": {"agree": 4, "disagree": 0}, "on_each_pair's_order": {"agree": 4, "disagree": 0, "too_close_to_tell": 2}, "mean_difference": -3.05, "mean_absolute_difference_as_percent_of_the_mean_size": 7.2, "mean_absolute_difference_in_changes_between_members_as_percent_of_their_mean_size": 33.9}, "LC-ωPBE-D3(BJ) against ωB97M-V": {"on_each_member's_sign": {"agree": 4, "disagree": 0}, "on_each_pair's_order": {"agree": 6, "disagree": 0}, "mean_difference": 0.525, "mean_absolute_difference_as_percent_of_the_mean_size": 0.9, "mean_absolute_difference_in_changes_between_members_as_percent_of_their_mean_size": 3.3}, "ωB97M-V in C-PCM against ωB97M-V": {"on_each_member's_sign": {"agree": 4, "disagree": 0}, "on_each_pair's_order": {"agree": 5, "disagree": 0, "too_close_to_tell": 1}, "mean_difference": -6.3, "mean_absolute_difference_as_percent_of_the_mean_size": 12.5, "mean_absolute_difference_in_changes_between_members_as_percent_of_their_mean_size": 73.5}}}, {"quantity": "the path's highest free energy above the separate reactants at 25 °C, in kJ/mol", "methods_and_checks": ["Each cluster is a free molecule, whose name gives the bond that breaks after a dash, or as atoms 1 and 2 of its SMILES, and one step's rate isn't a film's etch rate. The functionals' values are def2-TZVPD single points by PySCF 2.15.1, in SMD water unless another continuum is named, on B3LYP-D4's structures, which a learned potential proposed, and with B3LYP-D4's vibrations. Any CCSD(T) is Psi4 1.11's DLPNO, with MP2's correction to the basis limit and ωB97M-V's solvation. The separate reactants are the cluster alone, and the etchant with its waters, each at 1 mol/L but for water, which is pure. Every method's barrier is along the path whose top is the lowest found by ωB97M-V, though it may start from a minimum beside that path, and every method's highest free energy is on that same path, which needn't be the lowest by the other methods. These calculations missed their check against measurements. ωB97M-V's barriers are 13 kJ/mol (17%) off on average for molecules in water, and order 49 of 53 clearly different pairs rightly, but its differences are about as far off as the measured ones are large. Against films' etch rates it's 27 kJ/mol (30%) off for Si, Ge and their compounds, and 44 (54%) too low for metals' oxides. It orders only 24 of 35 clear pairs of films rightly, and wrongly makes nitride faster than silica in dilute HF, and Ge slower than Si in H₂O₂.", "A metal starts with at most four neighbours here, fewer than it has in many solids, and so may react far more easily than its film. Its levels include its uptake of water, which is taken to be fast, so they aren't like for like with a nonmetal's. It can take up only the case's own few waters, which it shares with any second metal, so it may still have too few."], "members": [{"member": "AlF₂(H₂O)–NHAl(OH)₂(H₂O)", "ωB97M-V": 39.0, "PBE0-D3(BJ)": 35.2, "r²SCAN-D4": 28.4, "LC-ωPBE-D3(BJ)": 43.3, "ωB97M-V in C-PCM": 24.5}, {"member": "GaF₂(H₂O)–NHGa(OH)₂(H₂O)", "ωB97M-V": 48.3, "PBE0-D3(BJ)": 45.2, "r²SCAN-D4": 37.9, "LC-ωPBE-D3(BJ)": 53.4, "ωB97M-V in C-PCM": 32.7}, {"member": "InF₂(H₂O)–NHIn(OH)₂(H₂O)", "ωB97M-V": 12.5, "PBE0-D3(BJ)": 20.7, "r²SCAN-D4": -6.4, "LC-ωPBE-D3(BJ)": 22.6, "ωB97M-V in C-PCM": -9.0}, {"member": "ScF₂(H₂O)–NHSc(OH)₂(H₂O)", "ωB97M-V": -37.7, "PBE0-D3(BJ)": -17.7, "r²SCAN-D4": -40.5, "LC-ωPBE-D3(BJ)": -27.0, "ωB97M-V in C-PCM": -62.3}], "agreement": {"margin": 4.0, "all methods": {"on_each_member's_sign": {"agree": 3, "disagree": 1}, "on_each_pair's_order": {"agree": 6, "disagree": 0}}, "PBE0-D3(BJ) against ωB97M-V": {"on_each_member's_sign": {"agree": 4, "disagree": 0}, "on_each_pair's_order": {"agree": 6, "disagree": 0}, "mean_difference": 5.33, "mean_absolute_difference_as_percent_of_the_mean_size": 25.5, "mean_absolute_difference_in_changes_between_members_as_percent_of_their_mean_size": 29.1}, "r²SCAN-D4 against ωB97M-V": {"on_each_member's_sign": {"agree": 3, "disagree": 1}, "on_each_pair's_order": {"agree": 6, "disagree": 0}, "mean_difference": -10.7, "mean_absolute_difference_as_percent_of_the_mean_size": 31.1, "mean_absolute_difference_in_changes_between_members_as_percent_of_their_mean_size": 17.0}, "LC-ωPBE-D3(BJ) against ωB97M-V": {"on_each_member's_sign": {"agree": 4, "disagree": 0}, "on_each_pair's_order": {"agree": 6, "disagree": 0}, "mean_difference": 7.55, "mean_absolute_difference_as_percent_of_the_mean_size": 22.0, "mean_absolute_difference_in_changes_between_members_as_percent_of_their_mean_size": 8.5}, "ωB97M-V in C-PCM against ωB97M-V": {"on_each_member's_sign": {"agree": 3, "disagree": 1}, "on_each_pair's_order": {"agree": 6, "disagree": 0}, "mean_difference": -19.0, "mean_absolute_difference_as_percent_of_the_mean_size": 55.4, "mean_absolute_difference_in_changes_between_members_as_percent_of_their_mean_size": 12.7}}}, {"quantity": "the free energy of the whole reaction with the neutral reagent, between separate molecules with no explicit water at 25 °C, in kJ/mol", "methods_and_checks": ["Each cluster is a free molecule, whose name gives the bond that breaks after a dash, or as atoms 1 and 2 of its SMILES, and one step's rate isn't a film's etch rate. The functionals' values are def2-TZVPD single points by PySCF 2.15.1, in SMD water unless another continuum is named, on B3LYP-D4's structures, which a learned potential proposed, and with B3LYP-D4's vibrations. Any CCSD(T) is Psi4 1.11's DLPNO, with MP2's correction to the basis limit and ωB97M-V's solvation. The separate reactants are the cluster alone, and the etchant with its waters, each at 1 mol/L but for water, which is pure.", "Against eight measured equilibria, ωB97M-V's net reactions are 28 kJ/mol (109%) too favourable for the four in which HF replaces a borate's OH, and 6 (47%) off on average for the rest."], "members": [{"member": "AlF₂(H₂O)–NHAl(OH)₂(H₂O)", "note": "The form of [OH][Al]([OH])(<-[OH2])[NH][Al](<-[OH2])([F])[F] that is used has NH₂(Al)(Al) and OH(Al) in place of the named form's NH(Al)(Al) and OH₂(Al), since none was found that is clearly lower by ωB97M-V. The form of [NH2][Al]([OH])([OH])<-[OH2] that is used has NH₃(Al) and OH(Al) in place of the named form's NH₂(Al) and OH₂(Al), since none was found that is clearly lower by ωB97M-V.", "ωB97M-V": -31.4, "PBE0-D3(BJ)": -23.7, "r²SCAN-D4": -28.4, "LC-ωPBE-D3(BJ)": -26.4, "CCSD(T)": -34.5, "ωB97M-V in C-PCM": -25.2}, {"member": "GaF₂(H₂O)–NHGa(OH)₂(H₂O)", "note": "The form of [OH][Ga]([OH])(<-[OH2])[NH][Ga](<-[OH2])([F])[F] that is used has NH₂(Ga)(Ga) and OH(Ga) in place of the named form's NH(Ga)(Ga) and OH₂(Ga), since none was found that is clearly lower by ωB97M-V. The form of [NH2][Ga]([OH])([OH])<-[OH2] that is used has NH₃(Ga) and OH(Ga) in place of the named form's NH₂(Ga) and OH₂(Ga), since none was found that is clearly lower by ωB97M-V.", "ωB97M-V": -3.0, "PBE0-D3(BJ)": 3.1, "r²SCAN-D4": -1.1, "LC-ωPBE-D3(BJ)": 0.4, "CCSD(T)": -5.3, "ωB97M-V in C-PCM": 2.5}, {"member": "InF₂(H₂O)–NHIn(OH)₂(H₂O)", "note": "The form of [OH][In]([OH])(<-[OH2])[NH][In](<-[OH2])([F])[F] that is used has NH₂(In)(In) and OH(In) in place of the named form's NH(In)(In) and OH₂(In), since none was found that is clearly lower by ωB97M-V. The form of [NH2][In]([OH])([OH])<-[OH2] that is used has NH₃(In) and OH(In) in place of the named form's NH₂(In) and OH₂(In), since none was found that is clearly lower by ωB97M-V.", "ωB97M-V": 11.2, "PBE0-D3(BJ)": 18.1, "r²SCAN-D4": 12.3, "LC-ωPBE-D3(BJ)": 14.4, "CCSD(T)": 10.3, "ωB97M-V in C-PCM": 14.7}, {"member": "ScF₂(H₂O)–NHSc(OH)₂(H₂O)", "note": "The form of [OH][Sc]([OH])(<-[OH2])[NH][Sc](<-[OH2])([F])[F] that is used has NH₂(Sc)(Sc) and OH(Sc) in place of the named form's NH(Sc)(Sc) and OH₂(Sc), since none was found that is clearly lower by ωB97M-V. The form of [NH2][Sc]([OH])([OH])<-[OH2] that is used has NH₃(Sc) and OH(Sc) in place of the named form's NH₂(Sc) and OH₂(Sc), since none was found that is clearly lower by ωB97M-V.", "ωB97M-V": -51.0, "PBE0-D3(BJ)": -43.7, "r²SCAN-D4": -49.2, "LC-ωPBE-D3(BJ)": -48.1, "CCSD(T)": -48.8, "ωB97M-V in C-PCM": -48.9}], "agreement": {"margin": 4.0, "all methods": {"on_each_member's_sign": {"agree": 3, "disagree": 0, "too_close_to_tell": 1}, "on_each_pair's_order": {"agree": 6, "disagree": 0}}, "PBE0-D3(BJ) against ωB97M-V": {"on_each_member's_sign": {"agree": 3, "disagree": 0, "too_close_to_tell": 1}, "on_each_pair's_order": {"agree": 6, "disagree": 0}, "mean_difference": 7.0, "mean_absolute_difference_as_percent_of_the_mean_size": 29.0, "mean_absolute_difference_in_changes_between_members_as_percent_of_their_mean_size": 2.4}, "r²SCAN-D4 against ωB97M-V": {"on_each_member's_sign": {"agree": 3, "disagree": 0, "too_close_to_tell": 1}, "on_each_pair's_order": {"agree": 6, "disagree": 0}, "mean_difference": 1.95, "mean_absolute_difference_as_percent_of_the_mean_size": 8.1, "mean_absolute_difference_in_changes_between_members_as_percent_of_their_mean_size": 2.7}, "LC-ωPBE-D3(BJ) against ωB97M-V": {"on_each_member's_sign": {"agree": 3, "disagree": 0, "too_close_to_tell": 1}, "on_each_pair's_order": {"agree": 6, "disagree": 0}, "mean_difference": 3.62, "mean_absolute_difference_as_percent_of_the_mean_size": 15.0, "mean_absolute_difference_in_changes_between_members_as_percent_of_their_mean_size": 3.0}, "CCSD(T) against ωB97M-V": {"on_each_member's_sign": {"agree": 3, "disagree": 0, "too_close_to_tell": 1}, "on_each_pair's_order": {"agree": 6, "disagree": 0}, "mean_difference": -1.02, "mean_absolute_difference_as_percent_of_the_mean_size": 8.8, "mean_absolute_difference_in_changes_between_members_as_percent_of_their_mean_size": 8.0}, "ωB97M-V in C-PCM against ωB97M-V": {"on_each_member's_sign": {"agree": 3, "disagree": 0, "too_close_to_tell": 1}, "on_each_pair's_order": {"agree": 6, "disagree": 0}, "mean_difference": 4.33, "mean_absolute_difference_as_percent_of_the_mean_size": 17.9, "mean_absolute_difference_in_changes_between_members_as_percent_of_their_mean_size": 6.7}}}]}